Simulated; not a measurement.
{"formula": "Ce2PuO4Te", "space_group": "P4/mmm", "property": "Bader charges", "method": {"name": "r²SCAN+U (U = 1 eV on Ce and 1 eV on Pu), with Bader's analysis of the density", "program": "our DFT code", "known_error": "In our tests on over 100 crystals, our DFT code's and VASP's mean charges of an element differed by 0.01 e in the median, and by about 0.3 e at most, in perchlorates, where our DFT code's match a calculation with all the electrons."}, "notes": ["A Bader charge is not an oxidation state: in a salt it's usually smaller, and in an alloy it also counts how the atoms share the space.", "Our own script averages the atoms' charges, and gives any maximum of the density on a bond between two like atoms of a non-metal or metalloid to those atoms.", "Electrons between the atoms, as in an electride, count as an atom's unless the density has a maximum there.", "The values leave out spin–orbit coupling.", "The remaining notes are on the crystal's structure and ground state.", "r²SCAN+U can choose the wrong magnetic order, or give one to a crystal that really has none."], "caution": "The crystal's structure or ground state is in some doubt; see the notes after the results.", "structure": {"cell": {"a": 3.979, "c": 9.238}, "sites": [["Ce", "2g", 0, 0, 0.2736], ["Pu", "1c", 0.5, 0.5, 0], ["O", "4i", 0, 0.5, 0.1461], ["Te", "1d", 0.5, 0.5, 0.5]], "relaxed_in": "r²SCAN+U (U = 1 eV on Ce and 1 eV on Pu)", "starting_structure": "a calculated one from the Alexandria database"}, "values": {"mean_charges_e": {"Ce": 2.04, "Pu": 2.42, "O": -1.31, "Te": -1.27}, "mean_basin_volumes_Å3": {"Ce": 18.9, "Pu": 16.1, "O": 12.9, "Te": 40.5}}, "ground_state": {"method": "r²SCAN+U", "program": "our DFT code", "energy_above_hull_meV_per_atom": 15, "magnetic_order": "ferromagnetic", "kind_of_order_is_decided_in_this_method": false}, "notes_on_the_results": {"notes": ["The remaining notes are on the crystal's structure and ground state.", "The ground state's moments on plutonium are the spins alone, without the orbital moments that spin–orbit coupling brings. The real moments on plutonium, and their order, may be quite different, or they may vanish.", "The magnetic order is undecided, since the lowest states are too close to rank with confidence.", "An order of the f orbitals strains the crystal by up to 0.4% and shifts atoms by up to 0.02 Å, which is averaged out in the structure that is given.", "The crystal comes out as a metal with its U, which suits insulators: a U favours moments, and an order of charges or orbitals that would open a gap can be missed."]}, "run_times": {"this_property": ["Our DFT code, r²SCAN+U single point with Bader charges (8 atoms, 768 k-points, spin-polarised): 1.7 min on 16 vCPUs (Intel Xeon)."]}}